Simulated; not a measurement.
{"step": "Ta(CH3)3Cl2* → Ta(CH3)2Cl2* + CH3*", "face": "TaSi₂(10-12)", "about": "Part of a network of reactions for the thermal atomic layer deposition of TaSi2 on itself. The slab was cut from the crystal at rev-vdW-DF2's lattice (a = 4.800, c = 6.586 Å), and is 7.6 Å thick, with its lowest 52% of atoms held and Si outermost. In rev-vdW-DF2 it had the lowest surface energy of 24 endings of 6 low-index faces that aren't polar, each in its smallest cell, at chemical potentials midway between those of the film's equilibria with its two neighbouring solids. In rev-vdW-DF2's tests of this slab with Cl, CO and an adatom, a finer k-mesh than the energies' moved an energy of adsorption by up to 0.009 eV (0.6%), a wider cell (where the site was the same) by 0.01 eV (0.7%), and more held layers by 0.06 eV (3.8%), where the percentages are of those energies' mean size.", "method": "Plane-wave PAW DFT in our DFT code. rev-vdW-DF2 made the structures and vibrations, from starts that learned potentials proposed, and r²SCAN+rVV10, optB88-vdW and RPBE are single points on those structures. optB88-vdW is close kin to rev-vdW-DF2, so their agreement shows little, and RPBE has no dispersion, so it binds large fragments too weakly. A star marks what is adsorbed. Each fragment is alone in its cell on a clean face, where a film that grows is crowded and rough. Energies are electronic, with no zero-point energy unless they say so. The slab is Ta27Si60, with its lowest 45 atoms held, in a cell of 1.53 nm² by 25 Å, with a dipole correction. Its k-mesh is 2×2 shifted for structures and 3×3 shifted for energies, which are extrapolated from a Gaussian smearing of 0.2 eV. Each energy had a search for lower electronic states. rev-vdW-DF2's also tested for a magnet, and the other methods have spin only where it found one. Wavenumbers are with the slab held still, so by the reduced mass the stretch of a bond to one of its atoms is too low, by up to about half where that atom is much the lighter. Reactants and products are each at their lowest found, and apart, from runs that aren't among those timed here. For a metal complex that any cycle doses, a whole silane, H2, O2, O3 and N2O, that is only among the forms in which it lands from the gas. Free molecules and solids were relaxed in rev-vdW-DF2 too, in cells and meshes of their own, and each method has one cutoff for them and the slab. Atoms count as bonded within 1.22 times the sum of their covalent radii plus 0.1 Å, and hollows of different stacking aren't told apart.", "search": "The learned potential PET-MAD began 18 scans and 40 guesses with the bonds half made, and refined the lowest, which it also tried at 24 other places. Another learned potential climbed from 32 copies of the lowest tops. DFT tried 4 of the lowest paths, and a lower one may exist. Moves between sites and conformers are taken to be faster than the step. One calculator jumped between all these structures, which is the likely cause of any warning on its trajectory's energy.", "known_errors": ["Against 15 barriers of small molecules on Ru, Rh, Ir and NiAl, derived from measurements (three are those of functionals that match molecular beams, one of them RPBE), the mean absolute error was 0.41 eV (46% of the mean size) in rev-vdW-DF2, 0.50 (55%) in r²SCAN+rVV10, 0.35 (39%) in optB88-vdW and 0.16 (18%) in RPBE. On average rev-vdW-DF2 put the 7 from the gas 0.56 eV (77%) too low, the 5 splittings on the surface 0.29 eV (31%) too low and the 3 recombinations 0.28 eV (22%) too high. In rev-vdW-DF2, 29 differences between them of over 0.2 eV (0.87 on average) were 58% off, and 86% had the right sign. So rev-vdW-DF2 missed our pass mark (0.2 eV and 25%, with differences under 50% off and 85% right in sign). RPBE met it. Trends between faces are barely tested. No measured case had a halogen, a precursor or a large ligand, or was on Mo or a silicide.", "In all 26 whole reactions that were checked against tabulated enthalpies (of metal halides, carbonyls and RuO₄), all four methods put the way from the gaseous precursor to the film too far uphill, by a mean 1.6 to 1.9 eV a molecule (47% to 57% of the mean size). Their spread doesn't show this error, and how it's shared among the steps is unknown.", "A random 162 steps were searched again on PET-MAD alone, about three times as hard and from another seed. In rev-vdW-DF2 its top was over 0.1 eV lower (about 14% of a typical barrier) in 24, and that much higher in 11. Only 10 of the lower ones were converged saddles that lead to the products, and those were at most 0.5 eV lower.", "As a test of the program alone, VASP made r²SCAN+rVV10 single points on the same structures for 1099 steps of smaller fragments without spin. Its barriers differed from our DFT code's by a mean 0.004 eV (0.6% of their mean size), and by at most 0.03."], "outcome": "The top is a saddle that was converged on DFT's forces, with a negative curvature along its mode. DFT relaxations from its two sides gave the structures before and after it. Those could stop at 0.05 eV/Å, so either may be a shelf and no true minimum.", "top_above_the_reactants_eV": {"rev-vdW-DF2": 0.3, "r²SCAN+rVV10": 0.32, "optB88-vdW": 0.29, "RPBE": 0.31, "range": "0.03 eV, 10% of their mean size (0.03 eV without RPBE)"}, "top_above_the_free_molecule_eV": {"rev-vdW-DF2": -0.95, "r²SCAN+rVV10": -0.94, "optB88-vdW": -0.8, "RPBE": 1.19, "range": "2.14 eV, 221% of their mean size (0.15 eV without RPBE)", "signs": "differ, but only by RPBE's"}, "reaction_energy_eV": {"rev-vdW-DF2": -0.87, "r²SCAN+rVV10": -1.14, "optB88-vdW": -0.85, "RPBE": -1.2, "range": "0.35 eV, 34% of their mean size (0.29 eV without RPBE)", "signs": "agree"}, "rates": {"about": "By transition-state theory, at kT/h over the highest in free energy of the top and the two sides, with no tunnelling, diffusion or count of equivalent paths. Where two fragments meet, a constant is per site, and is to be multiplied by both coverages. The adsorbate's atoms vibrate harmonically on a rigid slab, with imaginary modes and those under 50 cm⁻¹ raised to that, which understates the entropy of what is loosely bound.", "°C": [200, 300, 400], "forward": {"rev-vdW-DF2_zero_point_change_to_the_top_eV": -0.04, "rev-vdW-DF2_prefactor_over_the_top_at_300_°C_per_s": "1.1e+13", "log10_rate_constant_per_s": {"rev-vdW-DF2": [10.2, 10.8, 11.2], "r²SCAN+rVV10": [10.0, 10.6, 11.0], "optB88-vdW": [10.4, 10.9, 11.2], "RPBE": [10.1, 10.7, 11.1], "range": [0.4, 0.3, 0.2], "range_without_RPBE": [0.4, 0.3, 0.2]}}, "backward": {"rev-vdW-DF2_zero_point_change_to_the_top_eV": 0.01, "rev-vdW-DF2_prefactor_over_the_top_at_300_°C_per_s": "1.2e+12", "log10_rate_constant_per_s": {"rev-vdW-DF2": [-0.5, 1.7, 3.2], "r²SCAN+rVV10": [-3.6, -0.9, 1.1], "optB88-vdW": [-0.1, 2.0, 3.5], "RPBE": [-4.1, -1.2, 0.7], "range": [4.0, 3.2, 2.8], "range_without_RPBE": [3.5, 2.9, 2.4]}}, "from_the_gas": {"about": "Of an ideal gas that is trapped at every collision, and then either leaves or takes this step, on 15 sites a nm².", "collisions_per_site_and_s_at_10_Pa": [4700.0, 4300.0, 3900.0], "log10_chance_per_collision": {"rev-vdW-DF2": [0.0, -0.6, -1.6], "r²SCAN+rVV10": [0.0, -0.7, -1.7], "optB88-vdW": [-0.7, -1.9, -2.7], "RPBE": [-21.7, -19.3, -17.6], "range": [21.7, 18.7, 16.0], "range_without_RPBE": [0.7, 1.3, 1.1]}}}, "in_rev-vdW-DF2": {"apart": {"Ta(CH3)3Cl2*": "Ta to 3 Si and 3 Ta; C to 1 Si; C to 1 Ta; H to 1 Ta; Cl to 1 Ta (×2)", "Ta(CH3)2Cl2*": "Ta to 4 Si and 2 Ta; C to 1 Ta; Cl to 1 Ta; Cl to 1 Si", "CH3*": "C to 1 Si and 1 Ta; H to 1 Ta"}, "along_the_path": {"before": {"eV_against_the_top_on_the_structures_mesh": -0.17, "parting_Ta1–C6_Å": 2.5, "bonded": "Ta to 3 Si and 3 Ta; C to 1 Ta; C to 1 Si; Cl to 1 Ta (×2)"}, "top": {"eV_against_the_top_on_the_structures_mesh": 0.0, "parting_Ta1–C6_Å": 3.19, "bonded": "Ta to 3 Si and 3 Ta; C to 1 Ta; C to 1 Si; Cl to 1 Ta (×2)"}, "after": {"eV_against_the_top_on_the_structures_mesh": -0.93, "parting_Ta1–C6_Å": 4.15, "bonded": "Ta to 3 Si and 3 Ta; C to 1 Si and 1 Ta; H to 1 Ta; C to 1 Si; Cl to 1 Ta (×2)"}}, "at_the_top": {"bonds_to_the_slab_Å": {"Ta1–Si(s)": [2.45, 2.53, 3.13], "Ta1–Ta(s)": [3.19, 3.38, 3.4], "C6–Ta(s)": [2.39], "C10–Si(s)": [1.96], "Cl14–Ta(s)": [2.58], "Cl15–Ta(s)": [2.57]}, "own_bonds_Å": {"Ta1–C2": 2.23, "Ta1–C10": 2.63, "Ta1–H13": 2.27, "Ta1–Cl14": 2.43, "Ta1–Cl15": 2.54}, "bader_charge_e": -1.18, "bader_charges_e": {"Ta1": 1.48, "C2": -0.4, "C6": -0.41, "C10": -0.71, "Cl14": -0.59, "Cl15": -0.6}, "work_function_eV": {"clean": 4.94, "with_it": 4.71}, "d_band_centre_of_the_bonded_atoms_when_clean_eV": 0.61, "largest_move_of_a_slab_atom_Å": 0.39, "wavenumbers_cm-1": "151i 73 110 113 118 128 163 178 191 195 229 239 255 264 275 289 302 338 353 463 467 562 626 658 678 720 731 1183 1189 1232 1346 1352 1377 1393 1403 1406 2669 2839 2895 2915 2965 2970 2987 3000 3037", "structure_Å": "Ta1 0.00 0.00 1.21; C2 -0.12 -0.11 3.44; H3 -1.13 -0.04 3.88; H4 0.52 0.62 3.96; H5 0.26 -1.12 3.68; C6 1.05 3.02 1.20; H7 0.19 3.69 1.37; H8 1.93 3.47 1.69; H9 0.87 2.14 1.88; C10 -1.93 1.75 1.56; H11 -1.81 2.84 1.70; H12 -2.98 1.45 1.63; H13 -1.42 1.28 2.43; Cl14 2.33 -0.26 1.86; Cl15 -2.23 -1.20 1.46; Si(s) 0.26 -0.20 -1.90; Ta(s) 1.12 2.27 -1.07; Ta(s) -2.09 -1.31 -1.10; Ta(s) 2.50 -0.58 -0.69; Si(s) -1.36 1.50 -0.30; Si(s) 0.25 -2.14 0.05"}}, "notes": ["In RPBE the reactant lies above the free molecule at this structure, so that method's rates here mean little."], "doubts": ["Some of these results are doubtful; see the notes after them."], "notes_on_the_results": {"doubts": ["Ta(CH3)2Cl2* moves an atom of the slab by 0.94 Å, so it doesn't simply lie on the face as that was cut."]}, "run_times": ["a search for a fragment's poses with the learned potential PET-MAD (102 atoms): 1,146 s on 16 vCPUs (AMD EPYC).", "a search for a step's saddles with the learned potential PET-MAD (102 atoms): 1,246 s on 16 vCPUs (Intel Xeon).", "rev-vdW-DF2 search for a saddle and its ends in our DFT code, with the learned potential PET-MAD choosing the steps, 2 runs (102 atoms): 569 to 1,111 s each on 16 vCPUs (AMD EPYC).", "rev-vdW-DF2 relaxation of a slab in our DFT code (87 atoms): 36 s on 16 vCPUs (AMD EPYC).", "rev-vdW-DF2 single point on a slab in our DFT code, with a search for lower electronic states, 3 runs (87 to 102 atoms): 24 to 577 s each on 16 vCPUs (AMD EPYC, Intel Xeon).", "r²SCAN+rVV10 single point on a slab in our DFT code, with a search for lower electronic states, 2 runs (87 to 102 atoms): 135 to 186 s each on 16 vCPUs (AMD EPYC).", "optB88-vdW single point on a slab in our DFT code, with a search for lower electronic states, 2 runs (87 to 102 atoms): 43 to 79 s each on 16 vCPUs (AMD EPYC).", "RPBE single point on a slab in our DFT code, with a search for lower electronic states, 2 runs (87 to 102 atoms): 48 to 66 s each on 16 vCPUs (AMD EPYC).", "searches for saddles and their ends with a learned potential, and not DFT (102 atoms): 25 s on one shared H100.", "rev-vdW-DF2 force constants of an adsorbate by finite differences in our DFT code, 3 runs (102 atoms): 628 to 1,586 s each on 16 vCPUs (AMD EPYC, Intel Xeon)."]}